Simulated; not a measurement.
{"formula": "Ba3Ag2Zn", "space_group": "P4/mmm", "property": "electric field gradients and quadrupole couplings", "method": {"name": "r²SCAN", "program": "dft", "known_error": "In our tests on 74 crystals, 83 quadrupole couplings of various elements lay typically 10% from the measured ones, and within 25% four times in five, though small ones can be far off."}, "notes": ["The gradients are for atoms at rest. Vzz is the tensor's principal value of largest size. A coupling is the size of eQVzz/h, for the isotope's tabulated quadrupole moment Q (Stone, IAEA, INDC(NDS)-0833, 2021). A site's number counts its element's sites in the structure's order."], "structure": {"cell": {"a": 4.062, "c": 12.399}, "sites": [["Ba", "1a", 0, 0, 0], ["Ba", "2g", 0, 0, 0.3363], ["Ag", "2h", 0.5, 0.5, 0.1666], ["Zn", "1d", 0.5, 0.5, 0.5]], "relaxed_in": "r²SCAN", "starting_structure": "a guess, made by putting other elements into a structure that a learned potential had relaxed, and scaling its cell"}, "values": {"sites": {"Ba1": {"Vzz_1e21_V_per_m2": null}, "Ba2": {"Vzz_1e21_V_per_m2": -0.95, "asymmetry": 0.0, "isotope": "137Ba", "quadrupole_coupling_size_MHz": 5.4, "highest_NQR_line_MHz": 2.7}, "Ag": {"Vzz_1e21_V_per_m2": -1.39, "asymmetry": 0.0}, "Zn": {"Vzz_1e21_V_per_m2": 0.89, "asymmetry": 0.0, "Vzz_axis": "along c", "isotope": "67Zn", "quadrupole_coupling_size_MHz": 2.63, "highest_NQR_line_MHz": 0.79}}}, "ground_state": {"method": "r²SCAN", "program": "dft", "energy_above_hull_meV_per_atom": 41, "magnetic_order": "none"}, "notes_on_the_results": {"notes": ["In 10²¹ V/m², Vzz comes out as −0.08 (asymmetry 0.00) at Ba1. That isn't given as a value, since it changes much with the k-points.", "At Ba2 and Ag, a coarser mesh of k-points may change the gradient by up to a quarter, or by 0.04 × 10²¹ V/m² where it is small.", "The remaining notes are on the crystal's structure and ground state.", "Another structure of this formula, one from Alexandria in space group Pnma, lies 14 meV per atom below the crystal."]}, "run_times": {"this_property": ["r²SCAN single point with electric field gradients (6 atoms, 1,960 k-points): 19 s on 16 vCPUs (Intel Xeon).", "r²SCAN single point with electric field gradients (6 atoms, 968 k-points): 44 s on 4 vCPUs (Intel Xeon).", "Together these used 8.0 vCPU-minutes."]}}